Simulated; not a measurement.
{"formula": "CePd2Ga2", "space_group": "P4/nmm", "property": "orbital make-up of the electronic states", "method": {"name": "r²SCAN, with Löwdin's projections of the states", "program": "our DFT code", "known_error": "In our tests on 61 crystals, our DFT code and VASP agreed within 0.05 eV on a centre and 1 point on a share nine times in ten, but another choice of orbitals often changes a share by 10 to 60% of itself, and typically moves a centre by 0.1 eV, or by 0.3 for an early metal's d and 0.7 for a metal's p."}, "notes": ["Our DFT code projects the states on free atoms' orbitals, made orthogonal by Löwdin's method, and our own script averages over energy, so counts and shares are approximate.", "A shell's centre is the mean energy of the middle 80% of its filled states, over all its element's atoms, and its marks are the means around their 10% and 90% points. Its count includes its share of the bonds, so a formally empty shell has one too.", "Energies are from the Fermi level, and states are counted down to −12 eV, or −17 for Ce 5d, Ga 4s and Ga 4p. A shell may have gaps between its marks, so its centre is a mean and needn't be a level. Weight in a distant band can pull a mark far out, and the centre too.", "Densities of states are of both spins, and are converged to about 5%, except beside narrow peaks and in dips. Those at the Fermi level are averaged over about 0.1 eV, so beside a steep edge they take in its tail.", "The rest of the states lies in shells that aren't named, such as most elements' outer s, or in no orbital, as between the atoms. Most metals' empty p shells aren't projected on, so their neighbours' counts and shares take in part of that weight.", "The d shell of Ce is wide enough to take in part of the neighbours' states, so its weight in the filled states and at the Fermi level can be too high.", "These states are calculated without spin–orbit coupling, which would split Ce 4f.", "The remaining notes are on the crystal's structure and ground state.", "r²SCAN leaves the 4f electron of trivalent Ce at the Fermi level, which can make an insulator a metal. A partly filled 4f shell has several states in r²SCAN, and a calculation can end in one that is up to 0.1 eV per atom above the lowest.", "r²SCAN can give a metal moments that are too large, or that the real one lacks, and can choose the wrong order."], "caution": "The crystal's structure or ground state is in some doubt; see the notes after the results.", "values": {"filled_shells": {"Ce 5d": {"electrons_per_atom": 2.0, "centre_eV": -2.44, "lower_mark_eV": -6.7, "upper_mark_eV": -0.2}, "Ce 4f": {"electrons_per_atom": 1.1, "centre_eV": -0.35, "lower_mark_eV": -1.5, "upper_mark_eV": -0.1}, "Pd 4d": {"electrons_per_atom": 9.2, "centre_eV": -3.48, "lower_mark_eV": -4.8, "upper_mark_eV": -2.2}, "Ga 4s": {"electrons_per_atom": 1.2, "centre_eV": -6.57, "lower_mark_eV": -8.3, "upper_mark_eV": -1.7}, "Ga 4p": {"electrons_per_atom": 2.1, "centre_eV": -2.69, "lower_mark_eV": -5.7, "upper_mark_eV": -0.3}}, "states_at_the_fermi_level_per_eV_per_atom": 0.73, "mean_states_per_eV_per_atom_in_ranges_from_the_fermi_level": {"−1.5 to 0 eV": 0.63, "−0.3 to 0 eV": 1.02, "0 to 0.3 eV": 0.67, "0 to 1.5 eV": 1.24}, "shares_at_the_fermi_level_percent": {"Ga 4p": 35, "Ce 5d": 25, "Ce 4f": 18, "Pd 4d": 14, "Ga 4s": 3, "the rest": 6}, "states_at_the_fermi_level_per_eV_per_atom_of_its_element": {"Ce 5d": 0.92, "Ce 4f": 0.64, "Pd 4d": 0.26, "Ga 4s": 0.05, "Ga 4p": 0.64}}, "structure": {"origin_choice": 2, "cell": {"a": 4.349, "c": 10.18}, "sites": [["Ce", "2c", 0.25, 0.25, 0.2525], ["Pd", "2a", 0.75, 0.25, 0], ["Pd", "2c", 0.25, 0.25, 0.63], ["Ga", "2b", 0.75, 0.25, 0.5], ["Ga", "2c", 0.25, 0.25, 0.8742]], "relaxed_in": "r²SCAN", "starting_structure": "a calculated one from the Materials Project"}, "ground_state": {"method": "r²SCAN", "program": "our DFT code", "energy_above_hull_meV_per_atom": 7, "magnetic_order": "antiferromagnetic", "kind_of_order_is_decided_in_this_method": false}, "notes_on_the_results": {"notes": ["Within 1.5 eV of the Fermi level the density of states, per eV and atom and averaged over about 0.1 eV, is highest (4.53) at the upper end of that range. Within 1.5 eV of the Fermi level it is lowest (0.33) at the lower end of that range.", "The remaining notes are on the crystal's structure and ground state.", "The crystal lies 7 meV per atom above another structure of this formula, one from the Materials Project in space group P4/nmm, which starts out like this one and relaxes to a lower minimum.", "The magnetic order is undecided, since the lowest states are too close to rank with confidence."]}, "run_times": {"this_property": ["Our DFT code, r²SCAN single point with density of states (20 atoms, 192 k-points, 900-point k-mesh for the density of states, spin-polarised): 1.9 min on 16 vCPUs (AMD EPYC)."]}}